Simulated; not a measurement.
{"formula": "RbKPbS2", "space_group": "C2/m", "property": "effective masses", "method": {"name": "r²SCAN+rVV10 without spin–orbit coupling or phonons, as the bare bands' conductivity masses, averaged over each edge's carriers at 300 K", "program": "The DFT code and BoltzTraP2 26.3.1", "known_error": "In our tests against HSE06 with spin–orbit coupling, r²SCAN's mean masses were 8% off for the electrons of 12 semiconductors and 13% off for the holes of nine, which were mostly too light."}, "notes": ["A carrier's mass is the harmonic mean over directions.", "The distance to the next band is the least at one k-point, among the states within 0.1 eV of the edge.", "Spin–orbit coupling on its heavy atoms can change the masses markedly.", "Coordinates of k are in the reciprocal axes of the conventional cell."], "caution": "The crystal's structure or ground state is in some doubt; see the notes after the results.", "values": {"electron_mass_mₑ": 0.59, "electron_masses_by_direction_mₑ": {"along b": 0.22, "at 13° from [101]": 3.1, "at 10° from [10−1]": 5.3}, "electron_density_of_states_mass_mₑ": 1.2, "effective_density_of_conduction_states_at_300_K_per_cm3": 3.4e+19, "conduction_bottom_at": "zone-boundary point k = (1, 0, −0.5)", "distance_to_the_next_conduction_band_eV": 1.53, "hole_mass_mₑ": 1.8, "hole_masses_by_direction_mₑ": {"along b": 0.77, "along c": 3.5, "normal to the bc plane": 31}, "hole_density_of_states_mass_mₑ": 4.5, "effective_density_of_valence_states_at_300_K_per_cm3": 2.4e+20, "valence_top_at": "near k = (1, 0.2, 0)", "distance_to_the_next_valence_band_eV": 0.25}, "structure": {"cell": {"a": 16.202, "b": 4.396, "c": 10.823, "beta": 102.56}, "sites": [["Rb", "4i", 0.1258, 0, 0.1271], ["K", "4i", 0.1647, 0, 0.564], ["Pb", "4i", 0.4827, 0, 0.3282], ["S", "4i", 0.0684, 0, 0.8185], ["S", "4i", 0.3561, 0, 0.6508]], "relaxed_in": "r²SCAN+rVV10", "starting_structure": "a calculated one from the Alexandria database"}, "ground_state": {"method": "r²SCAN+rVV10", "program": "dft", "energy_above_hull_meV_per_atom": 92, "magnetic_order": "none"}, "notes_on_the_results": {"notes": ["The remaining notes are on the crystal's structure and ground state.", "Spin–orbit coupling narrows the gap in r²SCAN+rVV10 little, if at all. In our tests on such compounds of Pb, Bi or Po, that gap was typically 20 to 30% narrower than HSE06's, which may itself be too wide."]}, "run_times": {"this_property": ["r²SCAN+rVV10 single point with band energies, 6 runs (10 atoms, 36 k-points): from 9 s (bands at 43 k-points) to 22 s (bands at 320 k-points) on 16 vCPUs (Intel Xeon), summing to 1.7 min.", "BoltzTraP2, band interpolation and Boltzmann transport (10 atoms, 4 bands, 796 irreducible k-points): 22 s on 4 vCPUs (AMD EPYC).", "Together these used 28 vCPU-minutes."]}}